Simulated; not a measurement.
{"formula": "Na2UTiN4", "space_group": "P2/m", "property": "effective masses", "method": {"name": "r²SCAN without spin–orbit coupling or phonons, as the bare bands' conductivity masses, averaged over each edge's carriers at 300 K", "program": "The DFT code and BoltzTraP2 26.3.1", "known_error": "We have no test on f bands, whose masses depend strongly on the functional."}, "notes": ["A carrier's mass is the harmonic mean over directions.", "The distance to the next band is the least at one k-point, among the states within 0.1 eV of the edge.", "In reality an actinide's 5f bands are much changed by spin–orbit coupling and by correlation, which are left out, so the figures for any edge that is made of them are only a rough guide.", "Coordinates of k are in the reciprocal axes of the conventional cell.", "The remaining notes are on the crystal's structure and ground state.", "In our tests against measurement, r²SCAN bound U₂N₃ too strongly, by 0.12 to 0.15 eV per atom, though it had UN's formation energy right.", "With spin–orbit coupling a gap in r²SCAN is usually too narrow, so it needn't be nearer the real one than the gap without."], "caution": "Some of these results are doubtful; see the notes after them.", "values": {"electron_mass_mₑ": 1.5, "electron_masses_by_direction_mₑ": {"along b": 0.79, "at 4° from a": 1.5, "at 4° from the normal to the ab plane": 8.5}, "electron_density_of_states_mass_mₑ": 1.8, "effective_density_of_conduction_states_at_300_K_per_cm3": 6.2e+19, "conduction_bottom_at": "zone-boundary point k = (0.5, 0, −0.5)", "distance_to_the_next_conduction_band_eV": 0.6, "hole_mass_mₑ": 1.1, "hole_masses_by_direction_mₑ": {"at 5° from a": 0.75, "along b": 0.91, "at 5° from the normal to the ab plane": 4.0}, "hole_density_of_states_mass_mₑ": 1.4, "effective_density_of_valence_states_at_300_K_per_cm3": 4e+19, "valence_top_at": "zone-boundary point k = (0.5, 0.5, 0)", "distance_to_the_next_valence_band_eV": 0.63}, "structure": {"cell": {"a": 5.509, "b": 3.35, "c": 5.852, "beta": 107.17}, "sites": [["Na", "1a", 0, 0, 0], ["Na", "1e", 0.5, 0.5, 0], ["U", "1f", 0, 0.5, 0.5], ["Ti", "1g", 0.5, 0, 0.5], ["N", "2m", 0.2402, 0, 0.6892], ["N", "2n", 0.2713, 0.5, 0.3152]], "relaxed_in": "r²SCAN", "starting_structure": "a calculated one from the Alexandria database"}, "ground_state": {"method": "r²SCAN", "program": "dft", "energy_above_hull_meV_per_atom": 11, "magnetic_order": "none"}, "notes_on_the_results": {"notes": ["The gap of these bands, 0.67 eV, is well under HSE06's with spin–orbit coupling, 1.57, so their edges may be other states than the real ones, or have other shapes.", "The remaining notes are on the crystal's structure and ground state.", "At its size, the gap in r²SCAN is typically 20 to 40% too narrow, by our tests, and can be under half the real one."]}, "run_times": {"this_property": ["r²SCAN single point with band energies (8 atoms, 240 k-points, bands at 144 k-points): 16 s on 4 vCPUs (Intel Xeon).", "r²SCAN single point with band energies, 4 runs (8 atoms, 240 k-points): from 4 s (bands at 320 k-points) to 15 s (bands at 262 k-points) on 16 vCPUs, summing to 40 s.", "BoltzTraP2, band interpolation and Boltzmann transport (8 atoms, 2 bands, 655 irreducible k-points): 9 s on 4 vCPUs (AMD EPYC).", "Together these used 12 vCPU-minutes."]}}